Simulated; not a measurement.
{"formula": "K4SnSiS6", "space_group": "P1", "property": "Bader charges", "method": {"name": "r²SCAN+rVV10, with Bader's analysis of the density", "program": "our DFT code", "known_error": "In our tests on over 100 crystals, our DFT code's and VASP's mean charges of an element differed by 0.01 e in the median, and by about 0.3 e at most, in perchlorates, where our DFT code's match a calculation with all the electrons."}, "notes": ["Sites are numbered by element in the order of the structure's list, and are given only where an element's atoms differ by 0.05 e or more.", "A Bader charge is not an oxidation state: in a salt it's usually smaller, and in an alloy it also counts how the atoms share the space.", "Our own script averages the atoms' charges, and gives any maximum of the density on a bond between two like atoms of a non-metal or metalloid to those atoms.", "The values leave out spin–orbit coupling.", "The remaining notes are on the crystal's structure and ground state.", "The gap in r²SCAN+rVV10 is typically 20 to 30% too narrow, by our tests."], "structure": {"cell": {"a": 6.626, "b": 7.218, "c": 8.151, "alpha": 74.72, "beta": 71.91, "gamma": 66.56}, "sites": [["K", "1a", 0, 0, 0], ["K", "1a", 0.1807, 0.4104, 0.2538], ["K", "1a", 0.4489, 0.7441, 0.431], ["K", "1a", 0.7489, 0.6588, 0.8114], ["Sn", "1a", 0.4592, 0.2615, 0.8101], ["Si", "1a", 0.7402, 0.1398, 0.4331], ["S", "1a", 0.2525, 0.6026, 0.8415], ["S", "1a", 0.3964, 0.1488, 0.5761], ["S", "1a", 0.4701, 0.0062, 0.0545], ["S", "1a", 0.7276, 0.3653, 0.2118], ["S", "1a", 0.838, 0.2365, 0.6263], ["S", "1a", 0.9318, 0.8369, 0.4031]], "relaxed_in": "r²SCAN+rVV10", "starting_structure": "a calculated one from the Open Quantum Materials Database"}, "values": {"mean_charges_e": {"K": 0.83, "Sn": 1.55, "Si": 2.66, "S": -1.26}, "charges_of_unlike_sites_e": {"S1": -1.1, "S2": -1.23, "S3": -1.09, "S4": -1.45, "S5": -1.22, "S6": -1.45}, "mean_basin_volumes_Å3": {"K": 21.9, "Sn": 18.8, "Si": 6.0, "S": 37.2}}, "ground_state": {"method": "r²SCAN+rVV10", "program": "our DFT code", "energy_above_hull_meV_per_atom": 7, "magnetic_order": "none"}, "run_times": {"this_property": ["Our DFT code, r²SCAN+rVV10 single point with Bader charges (12 atoms, 120 k-points): 25 s on 16 vCPUs (Intel Xeon)."]}}